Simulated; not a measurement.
{"formula": "WS2", "space_group": "R3m", "property": "point defect", "of": {"defect": "W vacancy"}, "method": {"name": "r²SCAN+rVV10 supercell at one k-point, searched from several starting structures in PBEsol, corrected for its size, and set against HSE06's band edges", "program": "VASP 6.6.1, with our DFT code for the band edges and the permittivity, and pydefect 0.10.1 for the correction", "known_error": "This sort of defect wasn't checked systematically, but donors' levels deeper than 0.1 eV were 0.4 eV from measured ones on average, and anion vacancies' 0.6 eV; formation energies were 0.5 eV off for Schottky and Frenkel pairs, nearly all in halides, and a like calculation of neutral oxygen vacancies was 0.8 eV off."}, "notes": ["Charges from +2 to −4 were calculated, in a supercell of 48 atoms whose images lie 9.6 Å apart. There, at one mean-value k-point, away from Γ, VASP relaxed 50 defect structures with PBEsol, and then, with r²SCAN+rVV10, the best at each charge that the defect held. A relaxation stops, often at its first step in the second functional, once it is predicted to gain under 4 meV more in the first or 8 meV in the second, and that gain is counted. One that runs out of steps may have up to 50 meV left. The size correction (after Kumagai and Oba) uses a static permittivity of 5.5 to 13.4 by axis.", "The remaining notes are on the crystal's structure and ground state.", "The gap in r²SCAN+rVV10 is typically 20 to 30% too narrow, by our tests.", "With spin–orbit coupling a gap in r²SCAN+rVV10 is usually too narrow, so it needn't be nearer the real one than the gap without."], "caution": "Some of these results are doubtful; see the notes after them.", "values": {"host_band_gap_eV": 1.61, "stable_charges": [0, -1, -2, -3], "further_charges_may_be_stable": true, "transition_levels": [{"charges": "0/-1", "above_valence_band_eV": 0.32, "below_conduction_band_eV": 1.29}, {"charges": "-1/-2", "above_valence_band_eV": 0.81, "below_conduction_band_eV": 0.8}, {"charges": "-2/-3", "above_valence_band_eV": 1.33, "below_conduction_band_eV": 0.28}], "formation_energy_with_fermi_level_at_valence_band_top_eV": {"+1": 4.34, "0": 4.0, "-1": 4.31, "-2": 5.12, "-3": 6.45, "-4": 8.22}, "formation_energy_with_fermi_level_in_mid_gap_eV": 3.51, "growth_for_these_energies": {"favours_the_defect": "most", "chemical_potentials_from_elements_at_0_K_eV": {"W": -2.75}, "in_equilibrium_with": ["elemental S"]}, "opposite_growth": {"chemical_potentials_from_elements_at_0_K_eV": {"W": 0.0}, "in_equilibrium_with": ["elemental W"], "adds_to_formation_energy_eV": 2.75}, "unpaired_electrons": {"0": 0, "-1": 1, "-2": 0, "-3": 1}, "capture_of_a_carrier": {"charge_before": -2, "captures": "hole", "zero_phonon_line_eV": 0.81, "relaxation_energy_eV": 0.05, "mean_phonon_energy_meV": null, "huang_rhys_factor": null, "classical_barrier_to_nonradiative_capture_eV": null, "emission_peak_if_radiative_eV": 0.76, "emission_width_at_300_K_eV": 0.12}}, "structure": {"cell": {"a": 3.172, "c": 18.714}, "sites": [["W", "3a", 0, 0, 0], ["S", "3a", 0, 0, 0.2499], ["S", "3a", 0, 0, 0.4168]], "relaxed_in": "r²SCAN+rVV10", "starting_structure": "a measured one from the Crystallography Open Database"}, "ground_state": {"method": "r²SCAN+rVV10", "program": "our DFT code", "energy_above_hull_meV_per_atom": 0, "magnetic_order": "none"}, "notes_on_the_results": {"notes": ["Aligned by the mean electrostatic potential, HSE06's valence-band top lies 0.23 eV below r²SCAN+rVV10's, and its conduction-band bottom 0.20 eV above r²SCAN+rVV10's, whose gap is 1.18 eV with the supercell's settings. These values leave out spin–orbit coupling, which narrows the ground state's gap by 0.13 eV. Unless it is said below, a deep level stays put while those edges move, so its depth changes by that edge's shift.", "No positive state was found to be stable in the gap (though the crossing (+1/0) lies only 0.34 eV inside the valence band).", "At a charge of −3, with one unpaired electron and 46% of the atoms' spin on two W, its 6 nearest S (at first 2.41 Å away) move about 0.05 Å outwards. At a charge of −2, its 6 nearest S (at first 2.41 Å away) move about 0.05 Å outwards. At a charge of −1, with one unpaired electron and 76% of the atoms' spin on four W, its 6 nearest S (at first 2.41 Å away) move about 0.05 Å outwards. At a charge of 0, its 6 nearest S (at first 2.41 Å away) move about 0.05 Å outwards.", "At a charge of −2 the defect can capture a hole from the valence-band top, which frees 0.81 eV. The atoms then move, by 1.2 amu^½ Å in mass-weighted distance, and give 0.05 eV to phonons, so the emission peaks at 0.76 eV. They relax too little within the cell for the phonons' energy to be told from noise, but by a classical estimate the band is 0.12 eV wide at half its height at 300 K. As it came, that energy is 25 meV, for a Huang–Rhys factor of 2.0, which is only for information. The two states' parabolas cross 2.8 eV up, which is the classical barrier to capture without light. Any error in HSE06's gap passes into these energies. With so little relaxation the barrier can't be told from noise either. In our tests in GaN, this method's emission peaks were 0.15 to 0.9 eV too low.", "At a charge of −2 or above, the vacancy's holes can bond the anions around it in many ways. So further starting structures brought those anions together, or moved one towards the empty site. The most promising new structures, if any, were also relaxed in r²SCAN+rVV10, and count where it finds them clearly lower. A still lower one isn't ruled out. That near the conduction-band bottom, and at so high a charge, (−2/−3) may not lie in the gap at all, given the error of the correction for the cell's size.", "The closed shell at a charge of −4 didn't come out stable, but may be, since in r²SCAN the size correction and the valence-band top's move to HSE06's come to over two thirds of its level's height.", "With the Fermi level at the valence-band top, the formation energy is 5.06 eV at a charge of +2. By these runs that charge is never stable, and in a larger cell the defect may not keep it.", "The size correction reaches 3.9 eV, so the energy at a charge of −3 and −4 is less sure."]}, "run_times": {"this_property": ["Our DFT code, r²SCAN single point, 2 runs (3 atoms): 2 s (196 k-points) and 3 s (722 k-points) on 4 vCPUs (AMD EPYC).", "Our DFT code, r²SCAN single point with band energies, 3 runs (3 atoms): from 3 s (196 k-points, bands at 37 k-points) to 4 s (196 k-points, bands at 151 k-points) on 4 vCPUs (AMD EPYC), summing to 10 s.", "Our DFT code, HSE06 single point with band energies (3 atoms, 432 k-points, bands at 2 k-points): 15 s on 16 vCPUs (AMD EPYC).", "Our DFT code, r²SCAN DFPT Γ-point phonons, permittivity and Born charges with their ground state (3 atoms, 338 k-points, further k-points of its own for the field's response): 11 s on 4 vCPUs (AMD EPYC).", "pydefect, finite-size charge corrections, 56 runs: 2 to 3 s each on 4 vCPUs, summing to 2.0 min.", "Its runs, timed or not, include those on the perfect crystal, and any on an element, but not those behind its hull of competing phases."]}}